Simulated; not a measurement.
{"formula": "BiVO4", "space_group": "I4_1/amd", "property": "the elastic constants, and the bulk, shear and Young's moduli", "method": {"name": "small strains, starting from the crystal as relaxed in LAK", "program": "VASP 6.6.1", "run_in": "LAK", "as_run": ["VASP strained the relaxed crystal, in LAK."], "in_general": "The cell is strained slightly along each independent direction, its atoms are relaxed, and the elastic constants are read from the stresses, in the ground state's own method and magnetic order. The moduli are Hill's means for a dense polycrystal at 0 K. They say how a perfect crystal gives at first, and nothing of when it yields or breaks. Our DFT code, VASP or ABINIT gives the forces and stresses, and our own scripts fit the constants to them. Outside our DFT code they also relax the atoms, and they correct VASP's stress for its cutoff."}, "notes": ["VASP strained the relaxed crystal, in LAK."], "caution": "Some of these results are doubtful; see the notes after them.", "structure": {"origin_choice": 2, "cell": {"a": 7.362, "c": 6.522}, "sites": [["Bi", "4a", 0, 0.75, 0.125], ["V", "4b", 0, 0.25, 0.375], ["O", "16h", 0, 0.0695, 0.2072]], "relaxed_in": "LAK", "starting_structure": "a measured one from the Crystallography Open Database"}, "values": {"bulk_modulus_in_GPa": 120, "shear_modulus_in_GPa": 36, "Young's_modulus_in_GPa": 99}, "notes_on_the_results": {"notes": ["Elastic constants in GPa (atoms relaxed under strains of about 1%, x along a and y in the plane of a and b): C₁₁ = 201, C₁₂ = 43.0, C₁₃ = 88.7, C₃₃ = 271, C₄₄ = 36.7, C₆₆ = 9.1.", "A polycrystal, by Hill's mean: bulk modulus 120 GPa, shear modulus 36.3 GPa, Young's modulus 99.0 GPa, Poisson's ratio 0.36. The crystal is so anisotropic that the mean is only a rough guide, since Reuss's and Voigt's bounds put the shear modulus between 26.0 and 46.6 GPa."]}, "run_times": {"this_calculation": ["The learned potential PET-OMat, finite-difference Hessian to precondition DFT's relaxation, 4 runs (12 atoms): 9 to 10 s each on 4 vCPUs (AMD EPYC), summing to 39 s.", "VASP, LAK relaxation in a fixed cell for the elastic constants, 4 runs (12 atoms, 5×5×5 k-mesh): from 4.9 min (3 steps) to 9.6 min (6 steps) on 16 vCPUs (AMD EPYC), summing to 29 min.", "Together these used 7.7 vCPU-hours."]}}